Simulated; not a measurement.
{"formula": "CoPdSb", "space_group": "P4/nmm", "property": "Bader charges", "method": {"name": "r²SCAN, with Bader's analysis of the density", "program": "our DFT code", "known_error": "In our tests on over 100 crystals, our DFT code's and VASP's mean charges of an element differed by 0.01 e in the median, and by about 0.3 e at most, in perchlorates, where our DFT code's match a calculation with all the electrons."}, "notes": ["A Bader charge is not an oxidation state: in a salt it's usually smaller, and in an alloy it also counts how the atoms share the space.", "Our own script averages the atoms' charges, and gives any maximum of the density on a bond between two like atoms of a non-metal or metalloid to those atoms.", "Electrons between the atoms, as in an electride, count as an atom's unless the density has a maximum there.", "The values leave out spin–orbit coupling.", "The remaining notes are on the crystal's structure and ground state.", "r²SCAN puts the magnetic metals Cr, Fe and Co too low in energy beside many of their compounds, so one that has been made can seem unstable, most of all where that element is among its competing phases."], "structure": {"origin_choice": 2, "cell": {"a": 3.894, "c": 6.322}, "sites": [["Co", "2a", 0.75, 0.25, 0], ["Pd", "2c", 0.25, 0.25, 0.3354], ["Sb", "2c", 0.25, 0.25, 0.7537]], "relaxed_in": "r²SCAN", "starting_structure": "a calculated one from the Alexandria database"}, "values": {"mean_charges_e": {"Co": -0.05, "Pd": -0.25, "Sb": 0.3}, "mean_basin_volumes_Å3": {"Co": 11.7, "Pd": 17.9, "Sb": 18.3}}, "ground_state": {"method": "r²SCAN", "program": "our DFT code", "energy_above_hull_meV_per_atom": 183, "magnetic_order": "none"}, "run_times": {"this_property": ["Our DFT code, r²SCAN single point with Bader charges (6 atoms, 968 k-points): 13 s on 4 vCPUs (AMD EPYC)."]}}